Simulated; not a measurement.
{"formula": "MgV4O8", "space_group": "C2", "property": "Bader charges", "method": {"name": "r²SCAN+U (U = 1 eV on V), with Bader's analysis of the density", "program": "our DFT code", "known_error": "In our tests on over 100 crystals, our DFT code's and VASP's mean charges of an element differed by 0.01 e in the median, and by about 0.3 e at most, in perchlorates, where our DFT code's match a calculation with all the electrons."}, "notes": ["Sites are numbered by element in the order of the structure's list, and are given only where an element's atoms differ by 0.05 e or more.", "A Bader charge is not an oxidation state: in a salt it's usually smaller, and in an alloy it also counts how the atoms share the space.", "Our own script averages the atoms' charges, and gives any maximum of the density on a bond between two like atoms of a non-metal or metalloid to those atoms.", "The remaining notes are on the crystal's structure and ground state.", "The crystal's structure is within 0.1 Å of space group Imm2.", "In our tests on oxides, the gap in r²SCAN with a U missed measured ones by 0.5 eV on average, and was about as often too wide as too narrow.", "r²SCAN+U can choose the wrong magnetic order, or give one to a crystal that really has none.", "With a U, an order of the d orbitals can distort a crystal far more than it really does."], "caution": "The crystal's structure or ground state is in some doubt; see the notes after the results.", "structure": {"cell": {"a": 8.502, "b": 7.995, "c": 5.974, "beta": 134.23}, "sites": [["Mg", "2a", 0, 0, 0], ["V", "4c", 0.0001, 0.6096, 0.7513], ["V", "4c", 0.2424, 0.8826, 0.7447], ["O", "4c", 0.0023, 0.8635, 0.7278], ["O", "4c", 0.0034, 0.3893, 0.2258], ["O", "4c", 0.2076, 0.6189, 0.2069], ["O", "4c", 0.222, 0.631, 0.7202]], "relaxed_in": "r²SCAN+U (U = 1 eV on V)", "starting_structure": "a calculated one from the Materials Project"}, "values": {"mean_charges_e": {"Mg": 1.76, "V": 2.05, "O": -1.25}, "charges_of_unlike_sites_e": {"V1": 2.14, "V2": 1.96, "O1": -1.36, "O2": -1.11, "O3": -1.15, "O4": -1.36}, "mean_basin_volumes_Å3": {"Mg": 5.4, "V": 7.4, "O": 13.8}}, "ground_state": {"method": "r²SCAN+U", "program": "our DFT code", "energy_above_hull_meV_per_atom": 83, "magnetic_order": "antiferromagnetic"}, "notes_on_the_results": {"notes": ["The remaining notes are on the crystal's structure and ground state.", "The crystal's relaxation began in space group Imm2 with 13 atoms in the primitive cell, and didn't keep that symmetry.", "Another structure of this formula, one from the Materials Project in space group C2/m, lies 16 meV per atom below the crystal."]}, "run_times": {"this_property": ["Our DFT code, r²SCAN+U single point with Bader charges (26 atoms, 180 k-points, spin-polarised): 94 s on 16 vCPUs (AMD EPYC)."]}}